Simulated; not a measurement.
{"formula": "La2Mn2O7", "space_group": "Fd-3m", "property": "effective masses", "method": {"name": "r²SCAN+U without spin–orbit coupling or phonons, as the bare bands' conductivity masses, averaged over each edge's carriers at 300 K", "program": "The DFT code and BoltzTraP2 26.3.1"}, "notes": ["The distance to the next band is the least at one k-point, among the states within 0.1 eV of the edge.", "A density-of-states mass is that of one band with both spins which would hold as many carriers.", "The moments are held in their order, which a real crystal may have lost at 300 K. Another order, even of nearly the same energy, can halve or double a heavy mass.", "These masses can depend strongly on the U, and with the same U two codes differed by a quarter in one of our tests. Real carriers in such a crystal may hop as small polarons, which are left out.", "Coordinates of k are in the reciprocal axes of the conventional cell.", "The remaining notes are on the crystal's structure and ground state.", "In our tests on oxides, the gap in r²SCAN with a U missed measured ones by 0.5 eV on average, and was about as often too wide as too narrow.", "r²SCAN+U can choose the wrong magnetic order, or give one to a crystal that really has none."], "caution": "Some of these results are doubtful; see the notes after them.", "structure": {"origin_choice": 2, "cell": {"a": 10.285}, "sites": [["La", "16c", 0, 0, 0], ["Mn", "16d", 0.5, 0.5, 0.5], ["O", "8a", 0.125, 0.125, 0.125], ["O", "48f", 0.4286, 0.125, 0.125]], "relaxed_in": "r²SCAN+U (U = 1.7 eV on Mn)", "starting_structure": "a guess, made by putting other elements into another crystal's structure, and relaxing or resizing it with learned potentials"}, "values": {"electron_mass_mₑ": 1.0, "electron_density_of_states_mass_mₑ": 0.99, "effective_density_of_conduction_states_at_300_K_per_cm3": 2.5e+19, "conduction_bottom_at": "Γ", "distance_to_the_next_conduction_band_of_its_spin_eV": 0.0, "distance_to_the_conduction_bottom_of_the_other_spin_eV": 1.75, "hole_mass_mₑ": 11, "hole_density_of_states_mass_mₑ": 17, "effective_density_of_valence_states_at_300_K_per_cm3": 1.8e+21, "valence_top_at": "near k = (0.48, 0.49, 0)", "distance_to_the_next_valence_band_of_its_spin_eV": 0.0, "distance_to_the_valence_top_of_the_other_spin_eV": 0.11}, "ground_state": {"method": "r²SCAN+U", "program": "dft", "energy_above_hull_meV_per_atom": 80, "magnetic_order": "ferromagnetic"}, "notes_on_the_results": {"notes": ["Two bands of one spin meet at the conduction bottom, to within 5 meV.", "The valence band comes within 0.02 eV of its top at Γ too.", "The remaining notes are on the crystal's structure and ground state.", "Another structure of this formula, one from our own calculations in space group Cmc2_1, lies 63 meV per atom below the crystal.", "The gap depends on the magnetic order: on the k-points of the final runs in r²SCAN+U, an order with opposed spins at +7.8 meV per Mn has a gap about 0.3 eV wider than the given order's."], "on_the_method": {"known_error": "We have no test on magnets or on bands as narrow as its holes', whose masses depend strongly on the functional and the U, and whose real carriers often hop as small polarons."}}, "run_times": {"this_property": ["r²SCAN+U single point with band energies, 6 runs (22 atoms, 6×6×6 k-mesh, spin-polarised): from 8 s (bands at 1 k-point) to 59 s (bands at 320 k-points) on 16 vCPUs (AMD EPYC), summing to 3.3 min.", "BoltzTraP2, band interpolation and Boltzmann transport (22 atoms, 21 bands, 208 irreducible k-points): 7 s on 4 vCPUs (AMD EPYC).", "Together these used 53 vCPU-minutes."]}}